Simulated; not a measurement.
{"material": "amorphous Al₉₅Sr₅ oxide", "nominal_atomic_percent": {"Al": 38.38, "O": 59.6, "Sr": 2.02}, "how_its_cells_were_made": "The learned potential PET-MAD-S 1.6 cooled 6 melts of about 99 atoms (starting temperature 3000 to 3600 K) at 67 to 79 K/ps, with its pressure corrected to DFT's, to 45% of their starting temperature, and then to 300 K in a few ps. VASP, in r²SCAN+rVV10 without spin, then relaxed each glass's atoms and volume at 0 K. Springs kept the hot anions from pairing. So fast a quench leaves more disorder than a real glass has, and the composition may really crystallise or unmix.", "cell": "Number 2 of 6. One cell's values scatter about the glass's.", "atoms_in_the_cell": {"Al": 38, "O": 59, "Sr": 2}, "structure": {"method": "A learned potential's quench, last relaxed in r²SCAN+rVV10 by our DFT code.", "cubic_cell_side_angstrom": 10.173, "positions_angstrom": {"Al": [[9.88, 7.87, 5.52], [7.03, 9.28, 1.98], [3.9, 4.52, 4.45], [1.01, 5.42, 6.17], [9.03, 5.78, 3.49], [8.93, 10.12, 4.42], [0.95, 1.9, 9.43], [0.86, 9.84, 7.51], [3.08, 6.99, 4.77], [6.17, 0.39, 4.73], [2.2, 8.77, 10.02], [6.81, 8.46, 6.47], [5.99, 1.39, 9.55], [4.26, 9.12, 2.66], [2.34, 3.27, 2.38], [1.83, 4.93, 9.15], [8.7, 2.84, 0.52], [3.44, 0.92, 0.26], [9.32, 7.9, 8.48], [1.2, 6.11, 1.28], [4.06, 0.3, 7.14], [6.03, 3.26, 6.53], [4.51, 5.79, 0.16], [4.15, 5.61, 7.17], [8.29, 5.65, 6.51], [8.64, 0.01, 10.17], [5.18, 8.7, 9.51], [6.77, 4.63, 1.79], [6.68, 6.55, 8.96], [0.49, 1.31, 2.0], [7.7, 3.0, 4.3], [5.17, 2.21, 2.51], [10.02, 8.4, 2.3], [0.13, 3.0, 4.4], [9.02, 5.08, 9.17], [2.55, 7.73, 7.41], [1.94, 2.61, 7.07], [6.11, 6.81, 3.87]], "O": [[3.88, 3.19, 3.29], [0.73, 1.41, 7.63], [9.06, 1.78, 4.8], [2.13, 3.22, 8.75], [0.01, 0.78, 0.34], [2.4, 5.31, 4.92], [0.09, 9.64, 5.86], [2.37, 5.63, 7.6], [0.4, 5.42, 10.02], [2.12, 0.32, 9.39], [4.54, 6.07, 3.92], [4.67, 0.31, 8.85], [7.3, 5.86, 2.98], [0.34, 10.04, 3.0], [6.27, 8.14, 8.12], [4.66, 4.3, 6.08], [3.33, 1.77, 6.48], [9.9, 5.35, 7.49], [9.11, 8.32, 3.97], [7.6, 9.88, 5.72], [1.72, 4.81, 2.32], [8.66, 7.61, 6.86], [4.78, 0.58, 3.3], [3.93, 7.15, 6.36], [7.39, 0.23, 3.32], [8.63, 8.98, 1.31], [9.58, 6.04, 5.16], [5.19, 9.72, 5.99], [4.88, 1.87, 0.76], [1.37, 2.23, 3.46], [6.68, 3.11, 2.78], [3.09, 8.38, 3.72], [9.05, 9.66, 8.54], [2.14, 2.01, 1.1], [3.49, 8.08, 8.98], [0.96, 8.21, 8.43], [7.47, 5.23, 8.05], [9.69, 3.11, 9.27], [0.94, 3.53, 5.92], [5.65, 7.16, 0.21], [3.6, 9.47, 1.05], [9.37, 2.42, 2.02], [6.35, 9.74, 0.38], [8.42, 6.88, 9.53], [6.74, 6.97, 5.48], [6.15, 2.31, 7.99], [1.41, 7.32, 5.9], [1.24, 8.01, 1.09], [7.53, 4.06, 5.83], [7.69, 1.54, 10.02], [5.16, 4.68, 1.27], [10.0, 6.59, 2.36], [2.56, 9.5, 6.93], [7.95, 4.43, 0.5], [9.09, 4.07, 3.79], [6.28, 2.1, 5.15], [5.02, 5.52, 8.64], [2.78, 5.81, 0.19], [5.82, 8.28, 2.86]], "Sr": [[8.5, 1.69, 7.28], [2.24, 0.25, 4.64]]}}, "density": {"method": "The volume that VASP's r²SCAN+rVV10 gave after the learned potential's quench.", "known_error": "It was 4% from the measured density (root mean square) in 45 oxide glasses and dense films.", "g_per_cm3": 3.38}, "thermal_conductivity": {"method": "Calculated by the harmonic theory of Allen and Feldman, in r²SCAN+rVV10 without spin, by our plane-wave PAW DFT code. That relaxed the cell's atoms again at its volume, to 0.003 eV/Å, and found its force constants by perturbation theory, at 500 eV and Γ. They were interpolated to 4×4×4 wavevectors, with the long-ranged forces of the Born charges. A mode's diffusivity sums its couplings to the others by the heat flux, and we gave that sum's delta function a Gaussian's standard deviation of 1.5 meV, which is four spacings of the lower half of the modes. The modes have Bose–Einstein statistics, and the structure is frozen at every temperature. Anharmonicity, the long free paths of sound waves, any electrons' heat and a film's interfaces are left out.", "known_error": "It usually reads low, and it failed its check on films. For about 55 bulk oxide glasses at room temperature, it gave a median 0.8 of the measured value, and 0.65 to 1.1 for eight in ten. About a quarter of those were measured as diffusivities, which we multiplied by our own heat capacities. For 19 oxide and nitride films the median was 0.8 too, but that range was 0.5 to 1.6, and it predicted the changes between one laboratory's films no better than assuming none. In–Zn and In–Ga–Zn oxides read 0.45 to 0.75, and no oxide of Hf or Zr could be checked. Other temperatures are nearly unchecked, and the cold values can be much lower still, as Si₃N₄'s was at 100 K.", "at_300_k_w_per_m_k": 1.47, "along_x_y_and_z_at_300_k_w_per_m_k": [1.47, 1.48, 1.45], "by_temperature_w_per_m_k": {"100 K": 0.551, "150 K": 0.878, "200 K": 1.14, "250 K": 1.33, "300 K": 1.47, "400 K": 1.65, "500 K": 1.76, "600 K": 1.83}}, "dielectric_response": {"method": "Perturbation theory in r²SCAN+rVV10 by our DFT code, on a shifted 2×2×2 mesh, with the ions' part from the harmonic modes at Γ. One soft mode can dominate that part in a cell.", "known_error": "These weren't themselves checked against measurements. In 356 oxide cells both constants were a median 2% above those of a method in VASP, whose static constant erred by about 25% against measured oxides. That one was 1.6 to 1.8 times too high for five of nine films with much La or Zr, and only 0.4 to 0.6 of the four highest measured constants, those of Nb₂O₅, SrTa₂O₆, LaLuO₃ and a bismuth borate.", "electronic_dielectric_constant": 2.89, "static_dielectric_constant": 10.1, "mean_born_charges_e": {"Al": 2.77, "O": -1.87, "Sr": 2.47}}, "run_times": ["r²SCAN+rVV10 relaxation, perturbation theory with a field and Allen–Feldman sums in our DFT code (99 atoms): 295 s on 16 vCPUs (AMD EPYC)."]}